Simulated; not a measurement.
{"material": "AlN with Mg on 16.7% of the cation sites and Ti on 16.7% of the cation sites, as a (0001) film at 0% biaxial strain", "wanted": "its permittivity, stiffness and piezoelectric constants", "series": ["AlN with n Mg on cation sites and n Ti on cation sites, in a cell of 48 formula units, as a film at 0% strain: the number n changes", "AlN with 8 X on cation sites and 8 Ti on cation sites, in a cell of 48 formula units, as a film at 0% strain: the element X changes", "AlN with 8 Mg on cation sites and 8 X on cation sites, in a cell of 48 formula units, as a film at 0% strain: the element X changes", "AlN with 8 Mg on cation sites and 8 Ti on cation sites, in a cell of 48 formula units, as a film: the strain changes"], "method": "Plane-wave PAW DFT in our DFT code, at 0 K, in a neutral periodic cell of 48 formula units, Al32Mg8Ti8N48, with a smooth cutoff centred at 570 eV (510 in HSE06). Structures were searched with the learned potential PET-MAD, and relaxed on the forces of r²SCAN+rVV10. The cations are in one fixed quasi-random arrangement. The film is a bulk cell with no surfaces, whose plane is held at this strain from the same composition's stress-free wurtzite phase (positive is tensile). Its height is free. Values in r²SCAN, PBEsol and LDA are each relaxed again in that functional, on its own lattice. Gaps are between the last filled and the first empty level on four k-points that include Γ, after a search for lower electronic states, and HSE06's are on the r²SCAN+rVV10 structures. Optical permittivities and Born charges are by perturbation theory, on k-points that our DFT code refines. The ions' harmonic response, the stiffness and the Berry phases are by finite differences on the k-point (¼, ¼, ¼).", "definitions": "Permittivities are relative and at fixed strain, stiffnesses are at fixed field, and piezoelectric constants are the proper ones. All are those of one domain, with no part from moving walls, hopping defects or a change of phase. Axis 3 is c, from a cation to the anion that it bonds along c, and the tensors are averaged about it. d33f = e33/C33 and e31f = e31 − e33·C13/C33 are a clamped film's, kt² = e33²/(e33² + ε₀·ε33·C33), and the sound speed is the longitudinal one at open circuit. Stiffnesses are the slopes of the stress in the strained state, and C13 is that of σ3. The effective polar frequency is that at which one vibration with all the Born charges' strength would give the ions' part of the permittivity. The shifts are means along axis 3, for a field or a strain along it, and linearity is tested only there. Coordinations are Hoppe's effective ones.", "known_errors": ["Mean errors of r²SCAN+rVV10 against measurements at room temperature, with marks that were set beforehand: undoped wurtzites' stiffness, 5% on 15 values (mark 10%); undoped wurtzites' piezoelectric constants, 17% on 6 values (mark 20%); undoped wurtzites' static permittivity, 8% on 5 values (mark 15%); AlScN's stiffness, 5% on 14 values (mark 10%) and 8% on 6 changes with doping (mark 50%); AlScN's piezoelectric constants e, 10% on 11 values (mark 20%) and 22% on 2 changes with doping (mark 50%); AlScN's piezoelectric constants d, 13% on 7 values (mark 30%); d33 in wurtzite alloys other than AlScN, 57% on 4 values (mark 30%), which misses; their gain in d33, 37% on 6 changes with doping (mark 50%); AlN alloys' coupling, 36% on 7 values (mark 30%) and 65% on 2 changes with doping (mark 50%), which misses; AlN alloys' sound speed, 6% on 5 values (mark 7%) and 20% on 3 changes with doping (mark 50%); AlN alloys' static permittivity, 19% on 8 values (mark 20%); wurtzites' optical permittivity, 12% on 11 values (mark 10%) and 37% on 5 changes with doping (mark 50%), which misses.", "For AlN and its alloys alone, the sizes were off by these amounts: static permittivity −35 to +15% (9 values); constants e −13 to +24% (14 values); constants d −22 to +28% (9 values); coupling −4 to +94% (7 values); stiffness −16 to +14% (19 values); optical permittivity −6 to −3% (3 values).", "Most alloys' measured values are films' or resonators', and laboratories differ by up to about half, so that error may not all be the method's. Strained films, GaN's piezoelectric constants and hosts other than AlN, GaN and ZnO weren't checked against measurements.", "Against denser k-meshes, in three alloys, the semilocal permittivities, stiffnesses and e33 moved by 0.2% at most, and the shears' e by under 2%.", "In 8 polar cells VASP, along our DFT code's patterns of shifts, differed on average by 12.6% in the ions' part of ε33, 1.2% in e33 and 0.3% in C33.", "In 12 nitride alloys, the standard deviation between two or three quasi-random arrangements was 0 to 8% in e33, 1 to 12% in d33f and 0 to 5% in ε33."], "phases": {"wurtzite": {"static_permittivity_33": {"r²SCAN+rVV10": 11.67, "r²SCAN": 11.68, "PBEsol": 12.6, "LDA": 12.36}, "static_permittivity_11": {"r²SCAN+rVV10": 9.32, "r²SCAN": 9.35, "PBEsol": 9.97, "LDA": 9.75}, "optical_permittivity_33": {"r²SCAN+rVV10": 5.26, "r²SCAN": 5.23, "PBEsol": 5.8, "LDA": 5.73}, "optical_permittivity_11": {"r²SCAN+rVV10": 4.95, "r²SCAN": 4.93, "PBEsol": 5.41, "LDA": 5.35}, "e33_C_per_m2": {"r²SCAN+rVV10": 1.9, "r²SCAN": 1.82, "PBEsol": 1.98, "LDA": 2.11}, "e31_C_per_m2": {"r²SCAN+rVV10": -0.59, "r²SCAN": -0.56, "PBEsol": -0.63, "LDA": -0.66}, "e15_C_per_m2": {"r²SCAN+rVV10": -0.23, "r²SCAN": -0.21, "PBEsol": -0.25, "LDA": -0.27}, "d33f_pm_per_V": {"r²SCAN+rVV10": 7.33, "r²SCAN": 6.98, "PBEsol": 8.44, "LDA": 8.75}, "e31f_C_per_m2": {"r²SCAN+rVV10": -1.48, "r²SCAN": -1.39, "PBEsol": -1.63, "LDA": -1.78}, "thickness_coupling_kt2_percent": {"r²SCAN+rVV10": 11.9, "r²SCAN": 10.9, "PBEsol": 13.0, "LDA": 14.4}, "C33_GPa": {"r²SCAN+rVV10": 259, "r²SCAN": 261, "PBEsol": 235, "LDA": 241}, "C11_GPa": {"r²SCAN+rVV10": 332, "r²SCAN": 331, "PBEsol": 309, "LDA": 325}, "C12_GPa": {"r²SCAN+rVV10": 140, "r²SCAN": 137, "PBEsol": 136, "LDA": 145}, "C13_GPa": {"r²SCAN+rVV10": 121, "r²SCAN": 118, "PBEsol": 119, "LDA": 127}, "C44_GPa": {"r²SCAN+rVV10": 102, "r²SCAN": 103, "PBEsol": 93, "LDA": 97}, "sound_speed_along_c_km_per_s": {"r²SCAN+rVV10": 9.4, "r²SCAN": 9.4, "PBEsol": 9.04, "LDA": 9.12}, "gap_eV": {"r²SCAN+rVV10": 1.82, "r²SCAN": 1.82, "PBEsol": 1.56, "LDA": 1.54, "HSE06": 2.74}, "lattice_constants_A": {"r²SCAN+rVV10": [3.186, 5.005], "r²SCAN": [3.189, 5.016], "PBEsol": [3.193, 5.006], "LDA": [3.168, 4.959]}, "what_explains_them_in_r²SCAN+rVV10": {"c_over_a": 1.571, "mean_u": 0.3866, "least_and_most_buckling_of_a_column_A": [0.42, 0.65], "volume_per_cation_site_A3": 21.99, "density_g_per_cm3": 3.324, "by_element": {"Al": {"coordination": 3.9, "bond_A": 1.894, "bader_charge_e": 2.5, "born_charge_11_33_e": [2.64, 2.78], "shift_against_N_pm_per_MV_per_cm": 0.25, "shift_against_N_pm_per_percent_of_strain": 0.97}, "Mg": {"coordination": 3.9, "bond_A": 2.049, "bader_charge_e": 1.7, "born_charge_11_33_e": [1.87, 2.07], "shift_against_N_pm_per_MV_per_cm": 0.31, "shift_against_N_pm_per_percent_of_strain": 1.5}, "Ti": {"coordination": 3.9, "bond_A": 1.919, "bader_charge_e": 2.04, "born_charge_11_33_e": [3.43, 3.72], "shift_against_N_pm_per_MV_per_cm": 0.31, "shift_against_N_pm_per_percent_of_strain": 1.77}, "N": {"coordination": 3.8, "bond_A": 1.915, "bader_charge_e": -2.29, "born_charge_11_33_e": [-2.64, -2.82]}}, "mean_stress_in_the_plane_GPa": 0.0, "effective_polar_frequency_11_33_per_cm": [627, 549], "ions'_part_of_the_permittivity_33": {"linear": 6.41, "between fields of ±1 MV/cm": 6.39}, "with_the_ions_clamped": {"e33_C_per_m2": -0.55, "C33_GPa": 399}, "ions'_part_of_e33_C_per_m2": {"linear": 2.45, "between strains of ±0.5%": 2.45}}}}, "changes": {"from": "AlN with Mg on 16.7% of the cation sites and Ti on 16.7% of the cation sites, stress-free", "the wurtzite phase's static permittivity along c": {"r²SCAN+rVV10": 0.0, "r²SCAN": 0.0, "PBEsol": 0.0, "LDA": 0.0, "methods_agree_on_the_sign": "too close to tell"}, "the wurtzite phase's e33, in C/m²": {"r²SCAN+rVV10": 0.0, "r²SCAN": 0.0, "PBEsol": 0.0, "LDA": 0.0, "methods_agree_on_the_sign": "too close to tell"}, "the wurtzite phase's d33 with its plane clamped, in pm/V": {"r²SCAN+rVV10": 0.0, "r²SCAN": 0.0, "PBEsol": 0.01, "LDA": 0.01, "methods_agree_on_the_sign": "too close to tell"}, "the wurtzite phase's thickness coupling kt², in %": {"r²SCAN+rVV10": 0.0, "r²SCAN": 0.0, "PBEsol": 0.0, "LDA": 0.0, "methods_agree_on_the_sign": "too close to tell"}, "the wurtzite phase's C33, in GPa": {"r²SCAN+rVV10": 0, "r²SCAN": 0, "PBEsol": 0, "LDA": 0, "methods_agree_on_the_sign": "too close to tell"}}, "r²SCAN+rVV10_structure_of_the_wurtzite_phase": {"cell_A": [[9.557, 0.0, 0.0], [0.0, 11.035, 0.0], [0.0, 0.0, 10.011]], "fractional_positions": {"Al": "0.9956 0.0026 0.9995; 0.1666 0.2453 0.0033; 0.0036 0.1624 0.2514; 0.9953 0.0030 0.5038; 0.1649 0.2491 0.5044; 0.9997 0.1678 0.7503; 0.1634 0.4126 0.7463; 0.9937 0.6698 0.2559; 0.1641 0.9243 0.2515; 0.9979 0.4982 0.5088; 0.9935 0.6674 0.7446; 0.1645 0.9213 0.7485; 0.3300 0.1646 0.2540; 0.5020 0.4104 0.2535; 0.5023 0.2463 0.5046; 0.3348 0.4987 0.0038; 0.5045 0.7500 0.9934; 0.5036 0.9246 0.2558; 0.5091 0.7558 0.5042; 0.5018 0.9136 0.7510; 0.8347 0.2453 0.9963; 0.6661 0.1619 0.2540; 0.6680 0.9995 0.5025; 0.8335 0.2447 0.5034; 0.6670 0.1654 0.7464; 0.8312 0.4141 0.7472; 0.6631 0.4988 0.9956; 0.8317 0.9229 0.2550; 0.6698 0.4995 0.5054; 0.8313 0.7552 0.5046; 0.6693 0.6669 0.7514; 0.8349 0.9213 0.7525", "Mg": "0.1668 0.4106 0.2492; 0.3387 0.9977 0.9961; 0.3373 0.0015 0.4991; 0.3345 0.1629 0.7439; 0.5036 0.4148 0.7454; 0.3362 0.6721 0.7497; 0.6677 0.9986 0.9963; 0.8276 0.7568 0.9940", "Ti": "0.9992 0.4986 0.9922; 0.1626 0.7534 0.9984; 0.1622 0.7537 0.4997; 0.4999 0.2508 0.9973; 0.3362 0.6689 0.2397; 0.3312 0.4963 0.4998; 0.8347 0.4121 0.2482; 0.6702 0.6678 0.2478", "N": "0.9979 0.9998 0.1923; 0.1641 0.2379 0.1896; 0.9986 0.1667 0.4409; 0.1599 0.4190 0.4524; 0.0003 0.0043 0.6908; 0.1532 0.2545 0.6905; 0.0011 0.1691 0.9422; 0.1694 0.4158 0.9453; 0.9903 0.5089 0.1866; 0.1582 0.7522 0.1977; 0.9935 0.6625 0.4453; 0.1492 0.9121 0.4392; 0.9970 0.5002 0.6987; 0.1511 0.7551 0.6871; 0.0055 0.6606 0.9352; 0.1544 0.9122 0.9411; 0.3333 0.9976 0.2095; 0.5021 0.2481 0.1969; 0.3321 0.1828 0.4410; 0.5078 0.4167 0.4429; 0.3326 0.9834 0.7012; 0.5127 0.2442 0.6860; 0.3340 0.1782 0.9513; 0.4972 0.4207 0.9549; 0.3459 0.5031 0.1968; 0.5044 0.7542 0.1921; 0.3388 0.6711 0.4372; 0.5152 0.9106 0.4400; 0.3204 0.4970 0.6829; 0.5151 0.7500 0.6868; 0.3314 0.6658 0.9650; 0.5037 0.9024 0.9360; 0.6685 0.0015 0.2029; 0.8345 0.2468 0.1907; 0.6699 0.1668 0.4418; 0.8354 0.4146 0.4411; 0.6699 0.0003 0.6919; 0.8348 0.2504 0.6921; 0.6696 0.1780 0.9370; 0.8300 0.4139 0.9434; 0.6669 0.4950 0.1923; 0.8332 0.7538 0.2055; 0.6706 0.6640 0.4393; 0.8350 0.9175 0.4456; 0.6817 0.5065 0.6889; 0.8333 0.7524 0.6937; 0.6580 0.6569 0.9424; 0.8455 0.9248 0.9346"}}, "run_times": ["one phase's search with PET-MAD, and its r²SCAN+rVV10 relaxations in our DFT code, 2 runs (96 atoms): 108 to 246 s each on 8 vCPUs (AMD EPYC).", "one phase's r²SCAN+rVV10 relaxations in our DFT code as a clamped film, with starts and steps from PET-MAD (96 atoms): 194 s on 8 vCPUs (Intel Xeon).", "r²SCAN+rVV10 relaxations and responses to fields and strains, for 1 phase, in our DFT code (96 atoms): 2,180 s on 16 vCPUs (Intel Xeon).", "the phases relaxed again in r²SCAN, in our DFT code, with steps from PET-MAD (96 atoms): 80 s on 8 vCPUs (Intel Xeon).", "r²SCAN relaxations and responses to fields and strains, for 1 phase, in our DFT code (96 atoms): 740 s on 16 vCPUs (Intel Xeon).", "the phases relaxed again in PBEsol, in our DFT code, with steps from PET-MAD (96 atoms): 74 s on 8 vCPUs (Intel Xeon).", "PBEsol relaxations and responses to fields and strains, for 1 phase, in our DFT code (96 atoms): 322 s on 16 vCPUs (AMD EPYC).", "the phases relaxed again in LDA, in our DFT code, with steps from PET-MAD (96 atoms): 80 s on 8 vCPUs (Intel Xeon).", "LDA relaxations and responses to fields and strains, for 1 phase, in our DFT code (96 atoms): 31 s on one H100.", "HSE06 single points in our DFT code, with a search for lower electronic states (96 atoms): 283 s on 16 vCPUs (Intel Xeon)."]}